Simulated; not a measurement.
{"formula": "MgCoCrS4", "space_group": "Imma", "property": "refractive index and optical absorption", "method": {"name": "r²SCAN by independent particles, moved to HSE06's gap, without excitons, local fields, phonons or spin–orbit coupling", "program": "dft", "known_error": "We have no test on magnets, and in our tests on 54 other crystals with direct gaps over 1.2 eV, it missed the refractive index measured below the gap by 3% on average."}, "notes": ["In a magnet one shift for all transitions is crude, and those within an ion's own shell, which colour many such crystals, are missing.", "HSE06 can open a false gap in a magnetic chalcogenide, pnictide or intermetallic compound of V, Cr, Fe, Co or Ni that is really a metal, or make a real gap far too wide: in one of our tests three times the measured one.", "The onsets share the error of HSE06's gap. In our tests on 44 magnetic insulators of 3d metals, HSE06 missed the measured gap, mostly an edge of absorption, by 0.7 eV on average, and was usually too wide.", "The remaining notes are on the crystal's structure and ground state.", "r²SCAN can choose the wrong magnetic order, or give one to a crystal that really has none."], "caution": "Some of these results are doubtful; see the notes after them.", "values": {"refractive_index_at_long_wavelengths": 2.81, "electronic_permittivity": 7.91, "refractive_index_at_589_nm": 3.28, "refractive_index_at_589_nm_by_polarisation": {"along a": 3.38, "along b": 3.2, "along c": 3.27}, "birefringence_at_long_wavelengths": 0.109, "birefringence_at_589_nm": 0.175, "abbe_number": null, "onset_of_direct_absorption_at_1_per_μm_eV": 2.18, "onset_above_band_gap_eV": 0.24, "onset_of_direct_absorption_at_10_per_μm_eV": 2.51, "direct_absorption_at_589_nm_per_μm": 0.62, "efficiency_of_an_ideal_solar_cell_0.5_μm_thick_by_direct_absorption_percent": 18.1}, "structure": {"cell": {"a": 7.029, "b": 7.069, "c": 9.991}, "sites": [["Mg", "4e", 0, 0.25, 0.6246], ["Co", "4c", 0.25, 0.25, 0.25], ["Cr", "4a", 0, 0, 0], ["S", "8h", 0, 0.0373, 0.2403], ["S", "8i", 0.2283, 0.25, 0.0202]], "relaxed_in": "r²SCAN", "starting_structure": "a calculated one from the Materials Project"}, "ground_state": {"method": "r²SCAN", "program": "dft", "energy_above_hull_meV_per_atom": 62, "magnetic_order": "antiferromagnetic"}, "notes_on_the_results": {"notes": ["Every transition is moved up by 0.84 eV, which makes the least direct gap 2.00 eV, as in HSE06. The band gap in HSE06 is 1.94 eV, and without phonons nothing is absorbed between the two.", "The transition across r²SCAN's least direct gap is weak: its Kane energy 2|p|²/m is 0.05 eV, as a mean over polarisations (0.00 along a, 0.16 along b and 0.00 along c). The first transition at that point whose mean Kane energy is 1 eV or more lies 1.02 eV higher.", "Some polarisation reaches 1 per μm at 2.08 eV, and at 2.26 eV all of them do, a spread of 0.17 eV. By axis, it is first reached at 2.26 eV along a, 2.08 eV along b and 2.19 eV along c.", "Up to 9 eV, the mean ε₂, smoothed by 0.1 eV, has peaks of 9.3 at 3.8 eV and 7.9 at 5.0 eV.", "Light of 589 nm lies above the direct gap, so the index there is the real part of a complex one, which we haven't tested and which can change fast with the wavelength. The mean index rises by 0.4993 from 656 to 486 nm, for an Abbe number of 4.6, which doesn't count, since the crystal absorbs at or near those wavelengths.", "Sunlight (AM1.5G) offers 15.9 mA/cm² above the band gap of 1.94 eV, of which a film 500 nm thick on a mirror, with no reflection at its front, absorbs 12.0 by direct transitions. With only the radiative loss of a perfect absorber with that gap, a film's efficiency would be 18.1%.", "If this gap lies between the filled and the empty d levels of Co, HSE06 may overstate it, since in pyrite it sets such levels over 1 eV farther apart than GW does (Zhang and Jiang, 2021, Front. Chem. 9, 747972). The onsets would then be too high, and the index too low.", "The remaining notes are on the crystal's structure and ground state.", "Without a U, the gap in r²SCAN of a compound with moments on an open d shell can be several times too narrow."]}, "run_times": {"this_property": ["HSE06 single point with band energies (28 atoms, 3×3×3 k-mesh, bands at 11 k-points, spin-polarised): 67 s on 32 vCPUs (AMD EPYC).", "r²SCAN single point with independent-particle optics (28 atoms, 90 k-points, 45-point k-mesh for the optics, 269 bands, k·p interpolation between the k-points, spin-polarised): 70 s on 16 vCPUs (AMD EPYC).", "r²SCAN single point with independent-particle optics (28 atoms, 90 k-points, 1 k-point for the optics, 78 empty bands, spin-polarised): 72 s on 16 vCPUs (AMD EPYC).", "Together these used 74 vCPU-minutes."]}}